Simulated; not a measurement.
{"formula": "HfAl3", "space_group": "I4/mmm", "property": "relaxed structure and ground state", "method": {"name": "optB86b-vdW", "program": "VASP 6.6.1", "in_general": "The crystal is relaxed with density functional theory in VASP, a plane-wave PAW code, using optB86b-vdW, a nonlocal van der Waals functional, with spin. DFT starts from a learned potential's guess (PET-MAD or PET-OMat) where that lies near the starting structure, and from the starting structure too where the guess goes far. A few collinear magnetic orders are tried wherever a moment survives, and the relaxation keeps the starting symmetry unless such an order lowers it. All this is at 0 K, for perfectly ordered crystals, without zero-point energy, spin–orbit coupling or a Hubbard U. VASP gives the energies, forces and stresses, and our own optimiser moves the atoms and the cell, with the stress corrected for the finite cutoff."}, "structure": {"cell": {"a": 3.985, "c": 17.129}, "sites": [["Hf", "4e", 0, 0, 0.1195], ["Al", "4c", 0, 0.5, 0], ["Al", "4d", 0, 0.5, 0.25], ["Al", "4e", 0, 0, 0.3754]], "relaxed_in": "optB86b-vdW", "starting_structure": "a calculated one from the Materials Project", "before_relaxation": {"space_group": "I4/mmm", "cell": {"a": 3.97, "c": 17.086}, "sites": [["Hf", "4e", 0, 0, 0.1194], ["Al", "4c", 0, 0.5, 0], ["Al", "4d", 0, 0.5, 0.25], ["Al", "4e", 0, 0, 0.3751]]}}, "values": {"volume_Å3_per_atom": 17.0, "density_g_per_cm3": 6.34, "formation_energy_eV_per_atom": -0.405, "band_gap_eV": 0.0, "magnetic_order": "none"}, "notes_on_the_results": {"notes": ["Relaxed HfAl₃: space group I4/mmm, 8 atoms in the primitive cell, 17.00 Å³ per atom, 6.34 g/cm³", "Neighbours: Hf has 12 Al (4 at 2.82, 4 at 2.86 and 4 at 2.99 Å) [cuboctahedron]. Al1 has 8 Al (4 at 2.82 and 4 at 2.92 Å) and 4 Hf at 2.86 Å [cuboctahedron]. Al2 has 8 Al (4 at 2.82 and 4 at 2.93 Å) and 4 Hf at 2.99 Å [cuboctahedron]. Al3 has 4 Hf at 2.82 Å and 8 Al (4 at 2.92 and 4 at 2.93 Å) [cuboctahedron]. The shortest Hf–Hf distance is 3.98 Å.", "Formation energy: −0.405 eV per atom, from hcp Hf (space group P6_3/mmc) and fcc Al (space group Fm-3m).", "Magnetism: no moments survive from a start with parallel spins.", "Band gap (optB86b-vdW): none, so it is a metal. The density of states at the Fermi level, averaged over about 0.1 eV, is 0.26 per eV per atom."]}, "run_times": {"this_calculation": ["The learned potential PET-MAD, first guess at the structure, which DFT may not use (8 atoms): 7 s on 4 vCPUs (AMD EPYC).", "VASP, optB86b-vdW single point, 2 runs (8 atoms): 27 s (75 k-points, spin-polarised, light settings) and 34 s (400 k-points) on 16 vCPUs (AMD EPYC).", "The learned potential PET-OMat, finite-difference Hessian to precondition DFT's relaxation, 2 runs (8 atoms): 8 to 10 s each on 4 vCPUs (AMD EPYC).", "VASP, optB86b-vdW relaxation, 2 runs (8 atoms, 3 steps): 79 s (144 k-points) and 2.2 min (400 k-points) on 16 vCPUs (AMD EPYC).", "VASP, optB86b-vdW single point with band energies (8 atoms, 400 k-points, bands at 87 k-points): 58 s on 16 vCPUs (AMD EPYC).", "Together these used 90 vCPU-minutes."]}}